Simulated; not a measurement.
{"formula": "Sr2MgPt4Al3", "space_group": "P-4m2", "property": "Bader charges", "method": {"name": "r²SCAN, with Bader's analysis of the density", "program": "our DFT code", "known_error": "In our tests on over 100 crystals, our DFT code's and VASP's mean charges of an element differed by 0.01 e in the median, and by about 0.3 e at most, in perchlorates, where our DFT code's match a calculation with all the electrons."}, "notes": ["Sites are numbered by element in the order of the structure's list, and are given only where an element's atoms differ by 0.05 e or more.", "A Bader charge is not an oxidation state: in a salt it's usually smaller, and in an alloy it also counts how the atoms share the space.", "Our own script averages the atoms' charges, and gives any maximum of the density on a bond between two like atoms of a non-metal or metalloid to those atoms.", "Electrons between the atoms, as in an electride, count as an atom's unless the density has a maximum there.", "The values leave out spin–orbit coupling."], "values": {"mean_charges_e": {"Sr": 1.42, "Mg": 1.54, "Pt": -2.42, "Al": 1.77}, "charges_of_unlike_sites_e": {"Pt1": -1.97, "Pt2": -1.99, "Pt3": -2.86, "Al1": 1.53, "Al2": 1.88}, "mean_basin_volumes_Å3": {"Sr": 18.0, "Mg": 6.3, "Pt": 33.6, "Al": 8.2}}, "structure": {"cell": {"a": 4.416, "c": 10.324}, "sites": [["Sr", "2g", 0, 0.5, 0.258], ["Mg", "1a", 0, 0, 0], ["Pt", "1c", 0.5, 0.5, 0.5], ["Pt", "1d", 0, 0, 0.5], ["Pt", "2g", 0, 0.5, 0.8624], ["Al", "1b", 0.5, 0.5, 0], ["Al", "2g", 0, 0.5, 0.6169]], "relaxed_in": "r²SCAN", "starting_structure": "a calculated one from the Alexandria database"}, "ground_state": {"method": "r²SCAN", "program": "our DFT code", "energy_above_hull_meV_per_atom": 3, "magnetic_order": "none"}, "run_times": {"this_property": ["Our DFT code, r²SCAN single point with Bader charges (10 atoms, 432 k-points): 35 s on 4 vCPUs (AMD EPYC)."]}}